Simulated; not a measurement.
{"material": "amorphous P₁₀Se₈₀Te₁₀", "nominal_atomic_percent": {"P": 10.0, "Se": 80.0, "Te": 10.0}, "how_its_cells_were_made": "A learned potential (a NEP) cooled 6 melts of about 100 atoms (starting temperature 1200 K) at 0.7 K/ps, under 0.3 GPa, and another, PET-MAD, annealed them. VASP, in r²SCAN+rVV10 without spin, then relaxed each glass's atoms and volume at 0 K. The melts were cooled under a load, which was chosen to bring six trial glasses near their measured densities. So fast a quench leaves more disorder than a real glass has, and the composition may really crystallise or unmix.", "cell": "Number 6 of 6. One cell's values scatter about the glass's.", "atoms_in_the_cell": {"P": 10, "Se": 80, "Te": 10}, "structure": {"method": "A learned potential's quench, last relaxed in r²SCAN+rVV10 by our DFT code.", "cubic_cell_side_angstrom": 14.592, "positions_angstrom": {"P": [[6.26, 1.8, 14.56], [0.27, 0.11, 0.83], [5.19, 11.88, 4.44], [5.75, 3.99, 7.11], [11.9, 11.11, 10.31], [12.58, 0.32, 3.39], [11.15, 14.17, 9.25], [4.59, 13.71, 9.43], [9.69, 6.3, 12.95], [9.48, 11.63, 3.48]], "Se": [[5.68, 4.11, 12.24], [12.51, 11.79, 12.23], [2.81, 2.68, 0.78], [7.11, 7.37, 9.39], [3.23, 11.97, 9.89], [11.08, 11.98, 1.83], [12.43, 12.51, 8.5], [6.9, 4.59, 3.84], [1.76, 3.98, 12.44], [4.06, 9.15, 8.35], [7.27, 1.61, 9.32], [1.23, 0.29, 9.86], [14.23, 6.19, 3.98], [9.14, 4.19, 3.4], [10.86, 4.59, 7.15], [12.88, 13.38, 4.98], [8.03, 8.32, 3.23], [4.21, 13.72, 3.49], [5.67, 12.01, 12.81], [3.32, 7.83, 6.55], [1.72, 9.56, 14.52], [1.05, 14.44, 7.55], [9.91, 3.52, 10.94], [5.12, 2.24, 6.17], [13.81, 4.86, 0.74], [13.6, 6.68, 13.92], [9.62, 11.09, 9.93], [8.06, 0.97, 13.32], [7.02, 3.94, 14.19], [2.67, 11.43, 1.03], [4.79, 10.44, 1.3], [6.44, 5.77, 5.83], [0.3, 10.91, 6.67], [11.33, 5.2, 11.86], [13.0, 8.45, 0.82], [3.29, 5.96, 0.16], [10.36, 0.87, 7.55], [0.4, 5.45, 11.04], [5.92, 13.79, 1.81], [10.4, 8.35, 3.28], [6.93, 1.32, 2.09], [14.36, 12.65, 0.65], [13.96, 1.32, 6.67], [10.14, 6.01, 0.68], [8.1, 0.26, 7.56], [2.44, 0.38, 0.33], [2.09, 3.62, 4.35], [13.41, 9.22, 5.93], [12.53, 0.87, 10.44], [0.38, 2.09, 12.31], [14.15, 7.0, 6.19], [0.49, 8.72, 1.79], [0.1, 3.55, 7.14], [10.59, 8.35, 12.56], [6.42, 9.97, 11.87], [6.0, 12.51, 6.49], [5.05, 6.57, 1.6], [7.84, 10.46, 2.27], [0.13, 1.04, 2.92], [3.77, 2.84, 2.94], [3.3, 10.76, 4.96], [4.45, 5.01, 8.69], [9.57, 13.34, 10.69], [12.01, 2.29, 4.51], [6.35, 9.3, 8.12], [8.79, 13.3, 4.54], [3.43, 1.03, 10.05], [7.58, 3.76, 8.48], [1.9, 5.86, 3.53], [4.03, 13.63, 7.22], [8.48, 13.44, 14.18], [7.1, 8.65, 13.68], [9.67, 2.07, 4.48], [12.91, 9.25, 9.69], [10.81, 1.6, 11.9], [9.25, 9.43, 14.23], [13.52, 1.45, 14.11], [10.44, 10.12, 4.86], [2.59, 5.82, 7.56], [1.4, 7.58, 10.85]], "Te": [[14.47, 9.37, 11.89], [4.21, 8.59, 3.0], [4.43, 6.31, 12.51], [3.16, 12.01, 12.45], [10.31, 7.03, 6.73], [9.61, 7.8, 9.27], [12.92, 4.5, 8.67], [10.43, 14.3, 1.19], [11.4, 3.86, 0.69], [0.95, 12.22, 4.62]]}}, "density": {"method": "The volume that VASP's r²SCAN+rVV10 gave after the learned potential's quench.", "known_error": "It was about 4% under the measured density in 32 chalcogenide glasses and films.", "g_per_cm3": 4.22}, "thermal_conductivity": {"method": "Calculated by the harmonic theory of Allen and Feldman, in r²SCAN+rVV10 without spin, by our plane-wave PAW DFT code. That relaxed the cell's atoms again at its volume, to 0.003 eV/Å, and found its force constants by perturbation theory, at 300 eV and Γ. They were interpolated to 4×4×4 wavevectors, with the long-ranged forces of the Born charges. A mode's diffusivity sums its couplings to the others by the heat flux, and we gave that sum's delta function a Gaussian's standard deviation of 0.35 meV, which is four spacings of the lower half of the modes. The modes have Bose–Einstein statistics, and the structure is frozen at every temperature. Anharmonicity, the long free paths of sound waves, any electrons' heat and a film's interfaces are left out.", "known_error": "It usually reads low, and it failed its check on changes. For about 35 chalcogenide glasses and films at room temperature, it gave a median of about 0.75 of the measured value, and 0.6 to 1.15 for eight in ten. Most bulk selenides read about 0.7, as did Ge₂Sb₂Te₅, the best-measured film, while one laboratory's films and two Te-rich glasses mostly read high. It followed the changes among bulk Ge–Ga–Se glasses, but among like tellurides it did worse than assuming none. Other temperatures are unchecked, and many such glasses soften or crystallise below 600 K.", "at_300_k_w_per_m_k": 0.126, "along_x_y_and_z_at_300_k_w_per_m_k": [0.123, 0.14, 0.114], "by_temperature_w_per_m_k": {"100 K": 0.118, "150 K": 0.122, "200 K": 0.124, "250 K": 0.125, "300 K": 0.126, "400 K": 0.126, "500 K": 0.126, "600 K": 0.127}}, "dielectric_response": {"method": "Perturbation theory in r²SCAN+rVV10 by our DFT code, on one shifted k-point, with the ions' part from the harmonic modes at Γ. One soft mode can dominate that part in a cell.", "known_error": "These weren't checked against measurements, and defect levels in a quenched cell's gap can inflate them. In 99 chalcogenide cells the electronic constant was a median 6% above that of a method in VASP, and the static one 9%.", "electronic_dielectric_constant": 8.05, "static_dielectric_constant": 11.9, "mean_born_charges_e": {"P": 1.74, "Se": -0.33, "Te": 0.9}}, "run_times": ["r²SCAN+rVV10 relaxation, perturbation theory with a field and Allen–Feldman sums in our DFT code (100 atoms): 1,107 s on 16 vCPUs (AMD EPYC)."]}